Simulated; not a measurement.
{"reaction": "Cu(hfac)2(NH3) → Cu(hfac)2 + NH3", "what": "Loss of NH3 from amminebis(hexafluoroacetylacetonato)copper as a neutral molecule, in the gas", "ligands": {"hfac": "hexafluoroacetylacetonato", "NH3": "ammine"}, "about": "Each species is calculated as one uncharged molecule in vacuum, in its lowest form found, whatever its form in a real solid, liquid or vapour. Molecules are chosen to fill series, and some have never been made.", "series": ["Loss of L from Cu(hfac)2L as a neutral molecule, in the gas"], "method": {"program": "The DFT code, in Gaussian basis sets, with all electrons and scalar relativity (X2C).", "structures": "Shapes, conformers and spins were searched with the learned potential OrbMol-v2. The lowest few of each spin were then relaxed in PBE0-D3(BJ), which also gave the harmonic vibrations. That used x2c-TZVPPall on C and H, and the energies' basis on other atoms.", "energies": "Single points on those structures, each with a search for lower electronic states, in x2c-TZVPPall (quadruple zeta from K on) with added diffuse functions, and with no counterpoise correction. Open shells are unrestricted, and so is a singlet where that lowers it. Each species has the spin that is lowest in ωB97M-V, which is the main method. ωB97M(2) is a double hybrid. Its second-order term can fail badly for a partly filled d shell, above all in the first row.", "thermal_terms": "An ideal gas at 1 bar, of rigid rotors with PBE0-D3(BJ)'s unscaled harmonic vibrations. The entropy of modes under about 100 cm⁻¹ is damped by Grimme's formula. Only one conformer counts, so entropies and free energies of floppy molecules are rough. All the methods share these terms, and the spin–orbit shift.", "charges_and_bond_orders": "Intrinsic charges and spin populations come from the DFT code's own form of intrinsic atomic orbitals, and bond orders are Wiberg–Mayer indices in similar orbitals.", "spin_orbit_coupling": "Only degenerate radicals' first-order lowering is counted, from their PBE0 orbitals, or for a free atom from the DFT code's built-in PBE atom."}, "check_against_measurements": "On 25 measured binding enthalpies of neutral ligands (mostly CO on transition metals, and amines and ethers on group 13), ωB97M-V is off by a mean of 13 kJ/mol (12%), and misses the marks that were set beforehand. Its changes between like molecules are 52% off, and 23 of the 27 clear ones have the right sign. The other methods' mean errors are PBE0-D3(BJ) 14% (a miss), r²SCAN-D4 17% (a miss), ωB97M(2) 27% (a miss), CCSD(T) 9.9% on 18. CCSD(T)'s leaves out 2 cases with a free Cu atom or opposed spins, withheld by a rule made after this check showed that such values can be far off.", "check_of_the_search": "Of 139 random reactions that were searched again, with 2.5 times the effort and other random starts, 0 of 263 species and 2 of 32 saddles came out over 4 kJ/mol lower. The largest fall in a barrier was 41 kJ/mol (13%). The reaction enthalpies moved by a mean of 0.1 kJ/mol (0.04%). That leaves out 1 whose repeat hadn't ended.", "products_less_reactants": {"enthalpy_at_298_K_kJ_per_mol": {"ωB97M-V": 62.0, "PBE0-D3(BJ)": 58.7, "r²SCAN-D4": 57.3, "ωB97M(2)": 60.2}, "agreement": "The 4 values agree on its sign. They span 5 kJ/mol, or 8% of ωB97M-V's.", "its_parts_kJ_per_mol": {"ωB97M-V electronic energy": 70.3, "spin–orbit shift": 0.0, "PBE0-D3(BJ) zero-point energy": -9.9, "heating to 298 K": 1.6}, "PBE0-D3(BJ)_entropy_at_298_K_J_per_mol_K": 120, "ωB97M-V_Gibbs_energy_at_1_bar_kJ_per_mol": {"298 K": 26, "500 K": 1, "700 K": -24}, "D3(BJ)_dispersion's_part_of_PBE0's_value_kJ_per_mol": 13.3}, "the_broken_bond_in_PBE0-D3(BJ)": {"ligand": "NH3", "distances_Å": {"Cu–N": 2.015}, "bond_order": 0.31, "relaxed_force_constant_N_per_m": 116, "ligand's_intrinsic_charge_e": 0.16, "ligand's_Bader_charge_e": 0.18, "electronic_energy_to_part_the_unrelaxed_fragments_kJ_per_mol": 142, "their_relaxation_afterwards_kJ_per_mol": {"the rest": -75, "the ligand": 0}}, "ceilings_on_the_rate": {"method": "A rough ceiling, as no path was searched: the equilibrium constant, times the rate at which the two products would rejoin if every collision of hard spheres 5 Å across did so, and at most kT/h. A barrier to rejoining, a change of spin or the need to line up makes the real rate lower, perhaps by powers of ten. It's the forward rate alone, in the high-pressure limit, so a small molecule at a reactor's pressure can be far slower, and a surface far faster. The rates aren't checked against measurements, and an error of 10 kJ/mol changes one 8-fold at 300 °C. The methods share their entropies, whose error can be tenfold too, and isn't in the spread.", "200 °C": {"log10_of_the_rate_per_s": {"ωB97M-V": 9.5, "PBE0-D3(BJ)": 9.9, "r²SCAN-D4": 10.1, "ωB97M(2)": 9.7}, "spread_across_methods_in_powers_of_ten": 0.5, "in_ωB97M-V": {"set_by": "the products' parting", "ΔH_kJ_per_mol": 60, "log10_of_the_prefactor_of_exp(−ΔH/RT)_per_s": 16.2}}, "300 °C": {"log10_of_the_rate_per_s": {"ωB97M-V": 10.7, "PBE0-D3(BJ)": 11.0, "r²SCAN-D4": 11.1, "ωB97M(2)": 10.9}, "spread_across_methods_in_powers_of_ten": 0.4, "in_ωB97M-V": {"set_by": "the products' parting", "ΔH_kJ_per_mol": 59, "log10_of_the_prefactor_of_exp(−ΔH/RT)_per_s": 16.1}}, "400 °C": {"log10_of_the_rate_per_s": {"ωB97M-V": 11.5, "PBE0-D3(BJ)": 11.8, "r²SCAN-D4": 11.9, "ωB97M(2)": 11.7}, "spread_across_methods_in_powers_of_ten": 0.4, "in_ωB97M-V": {"set_by": "the products' parting", "ΔH_kJ_per_mol": 58, "log10_of_the_prefactor_of_exp(−ΔH/RT)_per_s": 16.0}}}, "species": [{"species": "Cu(hfac)2(NH3)", "name": "amminebis(hexafluoroacetylacetonato)copper", "formula": "C10H5CuF12NO4", "spin": "doublet", "⟨S²⟩_in_ωB97M-V": 0.752, "starts_relaxed": {"by the learned potential": 48, "by DFT, until clearly higher": 3}, "in_PBE0-D3(BJ)": {"bonds_to_the_centre": [{"ligand": "hfac", "count": 1, "binds": "by 2 of its 2 possible donor atoms", "distances_Å": {"Cu–O": [1.941, 2.195]}, "sum_of_those_bonds'_orders": 0.37, "ligand's_intrinsic_charge_e": -0.79}, {"ligand": "hfac", "count": 1, "binds": "by 2 of its 2 possible donor atoms", "distances_Å": {"Cu–O": [1.935, 1.942]}, "sum_of_those_bonds'_orders": 0.53, "ligand's_intrinsic_charge_e": -0.68}, {"ligand": "NH3", "count": 1, "distances_Å": {"Cu–N": 2.015}, "bond_order": 0.31, "relaxed_force_constant_N_per_m": 116, "ligand's_intrinsic_charge_e": 0.16}], "angles_degrees": {"N–Cu–O": [87, 90, 93, 173], "O–Cu–O": [89, 90, 92, 94, 102, 169]}, "centre's_charge_e": {"intrinsic": 1.31, "Bader": 1.28}, "centre's_intrinsic_spin_population": 0.72, "dipole_moment_D": 5.1, "highest_filled_level_eV": -7.51, "orbital_gap_eV": 4.5, "zero_point_energy_kJ_per_mol": 456.7, "entropy_at_298_K_J_per_mol_K": 787, "strongest_harmonic_infrared_bands_[cm⁻¹,km/mol]": [[1192, 731], [1240, 961], [1280, 892], [1594, 544], [1707, 564]], "atoms_Å": "Cu 0.000 0.000 0.000; F 5.192 -0.298 1.407; C 3.970 -0.169 1.929; F 3.706 -1.273 2.627; F 3.999 0.861 2.779; C 2.873 0.058 0.867; O 1.733 0.169 1.336; C 3.272 0.136 -0.479; C 2.389 0.390 -1.512; C 2.958 0.572 -2.929; F 2.395 -0.293 -3.770; F 4.279 0.401 -2.988; F 2.689 1.807 -3.367; O 1.138 0.528 -1.481; H 4.317 0.029 -0.714; F -2.438 -0.913 3.739; C -2.773 -1.673 2.697; F -3.010 -2.904 3.143; F -3.909 -1.194 2.186; C -1.666 -1.630 1.633; O -1.411 -0.465 1.239; C -1.094 -2.820 1.212; C -0.138 -2.836 0.197; C 0.415 -4.192 -0.277; F -0.056 -5.213 0.438; F 1.742 -4.201 -0.185; F 0.083 -4.395 -1.552; O 0.343 -1.865 -0.421; H -1.415 -3.748 1.654; N -0.537 1.925 0.253; H -1.487 2.021 0.592; H -0.426 2.469 -0.594; H 0.086 2.307 0.955"}}, {"species": "Cu(hfac)2", "name": "bis(hexafluoroacetylacetonato)copper", "formula": "C10H2CuF12O4", "spin": "doublet", "⟨S²⟩_in_ωB97M-V": 0.752, "starts_relaxed": {"by the learned potential": 32, "by DFT, until clearly higher": 3}, "in_PBE0-D3(BJ)": {"bonds_to_the_centre": [{"ligand": "hfac", "count": 2, "binds": "by 2 of its 2 possible donor atoms", "distances_Å": {"Cu–O": [1.911, 1.911]}, "sum_of_those_bonds'_orders": 0.57, "ligand's_intrinsic_charge_e": -0.65}], "angles_degrees": {"O–Cu–O": [88, 92, 180]}, "centre's_charge_e": {"intrinsic": 1.3, "Bader": 1.28}, "centre's_intrinsic_spin_population": 0.69, "dipole_moment_D": 0.0, "highest_filled_level_eV": -8.12, "orbital_gap_eV": 4.75, "zero_point_energy_kJ_per_mol": 356.3, "entropy_at_298_K_J_per_mol_K": 715, "strongest_harmonic_infrared_bands_[cm⁻¹,km/mol]": [[1210, 984], [1241, 1064], [1278, 992], [1544, 457], [1695, 914]], "atoms_Å": "Cu 0.000 0.000 0.000; F -4.083 0.691 1.952; C -4.118 0.530 0.632; F -5.036 1.362 0.139; F -4.506 -0.715 0.370; C -2.723 0.782 0.035; O -1.848 0.007 0.487; C -2.563 1.794 -0.903; C -1.314 2.043 -1.458; C -1.168 3.169 -2.495; F -0.293 4.074 -2.063; F -0.723 2.670 -3.646; F -2.323 3.790 -2.732; O -0.235 1.451 -1.221; H -3.410 2.387 -1.202; F 0.293 -4.092 2.025; C 1.162 -3.189 2.472; F 2.317 -3.809 2.710; F 0.708 -2.704 3.625; C 1.311 -2.052 1.448; O 0.232 -1.460 1.210; C 2.563 -1.794 0.903; C 2.726 -0.773 -0.025; C 4.124 -0.511 -0.609; F 5.040 -1.346 -0.119; F 4.507 0.732 -0.328; F 4.098 -0.655 -1.931; O 1.851 0.003 -0.475; H 3.410 -2.388 1.201"}}, {"species": "NH3", "name": "ammonia", "formula": "H3N", "smiles": "N", "spin": "singlet"}], "run_times": ["search over shapes, conformers and spins, with the learned potential OrbMol-v2, 3 runs (4 to 33 atoms): 11 to 308 s each on 4 vCPUs (AMD EPYC).", "PBE0-D3(BJ) relaxations and vibrations, in the DFT code, 2 runs (29 to 33 atoms): 4,206 to 8,658 s each on 16 vCPUs (AMD EPYC).", "single points in four functionals, with PBE0's charges and bond orders, in the DFT code, 2 runs (29 to 33 atoms): 487 to 1,187 s each on 16 vCPUs (AMD EPYC, Intel Xeon).", "PBE0-D3(BJ) relaxations and vibrations, in the DFT code (4 atoms): 7 s on 4 vCPUs (AMD EPYC).", "single points in four functionals, with PBE0's charges and bond orders, in the DFT code (4 atoms): 15 s on 4 vCPUs (AMD EPYC).", "PBE0-D3(BJ) single points of the two unrelaxed fragments, in the DFT code (29 atoms): 56 s on 16 vCPUs (AMD EPYC)."]}